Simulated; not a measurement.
{"series": "Guests put into the same voids of amorphous Ru₄₆W₂₈N₂₆", "what_changes": "the guest", "about": "These values are gathered from the members' own records, and the series may have further members that aren't given here. A pair of members is compared in the methods that have both. The methods disagree on it if two put it in opposite orders, each by more than any stated margin, and it's otherwise too close to tell if one is within that margin. Signs are counted likewise. A percentage is null where the mean size is within the margin. Agreement between methods doesn't show that they're right.", "quantities": [{"quantity": "the mean solution energy of an extra atom that was put into a void, against its element, in eV", "methods_and_checks": ["Plane-wave PAW DFT, on paths that a learned potential proposed, in cells of 100 to 120 atoms that learned potentials quenched. The other methods are single points on them, and PBEsol's and RPBE's are scaled to their own volumes. This missed its check. It rests on three loose measurements of Cu's activation energy, with a mark of 25% on average. The last probably includes the energy of solution, and our mean top over the element is 58% under it. We found no value that we could use for amorphous Ta–N, Ta–Si–N, Ti–Si–N, W–N or a carbide. In 32 scored cases in metallic glasses the same barrier was on average 53% off, and too low in all. So these single hops' barriers and rates shouldn't be taken for those of long-range diffusion. No solution energy was checked. Sites differ, so in nitrides and carbides a case's mean solution energy has a standard error of about 0.24 eV (34% of its typical size), and its mean barrier one of 0.23 eV (18%). In other hosts those are 0.16 eV (26%) and 0.18 eV (16%)."]}, {"quantity": "the mean barrier of the lowest single hop that was found from where it came to rest, in eV", "methods_and_checks": ["Plane-wave PAW DFT, on paths that a learned potential proposed, in cells of 100 to 120 atoms that learned potentials quenched. The other methods are single points on them, and PBEsol's and RPBE's are scaled to their own volumes. This missed its check. It rests on three loose measurements of Cu's activation energy, with a mark of 25% on average. The last probably includes the energy of solution, and our mean top over the element is 58% under it. We found no value that we could use for amorphous Ta–N, Ta–Si–N, Ti–Si–N, W–N or a carbide. In 32 scored cases in metallic glasses the same barrier was on average 53% off, and too low in all. So these single hops' barriers and rates shouldn't be taken for those of long-range diffusion. No solution energy was checked. Sites differ, so in nitrides and carbides a case's mean solution energy has a standard error of about 0.24 eV (34% of its typical size), and its mean barrier one of 0.23 eV (18%). In other hosts those are 0.16 eV (26%) and 0.18 eV (16%)."], "members": [{"member": "Li", "note": "Its record has doubts on 2 of 6 places.", "r²SCAN": 1.13, "PBEsol": 1.22, "RPBE": 1.06}, {"member": "Be", "note": "Its record has doubts on 2 of 6 places.", "r²SCAN": 0.97, "PBEsol": 0.97, "RPBE": 0.9}, {"member": "B", "note": "In 1 of 6 places it took a host atom's site.", "r²SCAN": 1.11, "PBEsol": 1.22, "RPBE": 1.03}, {"member": "Na", "note": "Its record has doubts on 2 of 6 places.", "r²SCAN": 1.56, "RPBE": 1.41}, {"member": "Mg", "note": "Its record has doubts on 1 of 6 places.", "r²SCAN": 1.3, "PBEsol": 1.36, "RPBE": 1.16}, {"member": "Al", "note": "Its record has doubts on 3 of 6 places.", "r²SCAN": 1.38, "PBEsol": 1.4, "RPBE": 1.34}, {"member": "Si", "note": "In 2 of 6 places it took a host atom's site. Its record has doubts on 2 of 6 places.", "r²SCAN": 1.29, "PBEsol": 1.4, "RPBE": 1.23}, {"member": "P", "note": "In 1 of 6 places it took a host atom's site. Its record has doubts on 1 of 6 places.", "r²SCAN": 0.96, "PBEsol": 0.89, "RPBE": 0.82}, {"member": "K", "note": "In 1 of 6 places it took a host atom's site.", "r²SCAN": 3.32, "PBEsol": 3.25, "RPBE": 2.99}, {"member": "Ti", "note": "Its record has doubts on 2 of 6 places.", "r²SCAN": 1.49, "PBEsol": 1.47, "RPBE": 1.38}, {"member": "V", "note": "Its record has doubts on 2 of 6 places.", "r²SCAN": 1.09, "PBEsol": 1.07, "RPBE": 0.91}, {"member": "Cr"}, {"member": "Mn"}, {"member": "Fe"}, {"member": "Co"}, {"member": "Ni"}, {"member": "Cu", "note": "Its record has doubts on 1 of 6 places.", "r²SCAN": 1.3, "PBEsol": 1.37, "RPBE": 1.18}, {"member": "Zn", "note": "Its record has doubts on 2 of 6 places.", "r²SCAN": 1.39, "RPBE": 1.24}, {"member": "Ga", "note": "In 1 of 6 places it took a host atom's site. Its record has doubts on 2 of 6 places.", "r²SCAN": 1.3, "PBEsol": 1.3, "RPBE": 1.14}, {"member": "Ge", "note": "In 2 of 6 places it took a host atom's site. Its record has doubts on 2 of 6 places.", "r²SCAN": 1.35, "PBEsol": 1.4, "RPBE": 1.21}, {"member": "Y", "note": "In 1 of 6 places it took a host atom's site. Its record has doubts on 2 of 6 places.", "r²SCAN": 1.62, "PBEsol": 1.65, "RPBE": 1.45}, {"member": "Zr", "note": "Its record has doubts on 1 of 6 places.", "r²SCAN": 1.61, "PBEsol": 1.7, "RPBE": 1.42}, {"member": "Nb", "note": "In 1 of 6 places it took a host atom's site. Its record has doubts on 2 of 6 places.", "r²SCAN": 1.71, "PBEsol": 1.59, "RPBE": 1.59}, {"member": "Mo", "note": "In 2 of 6 places it took a host atom's site. Its record has doubts on 1 of 6 places.", "PBEsol": 1.53, "RPBE": 1.39}, {"member": "Ru", "note": "In 1 of 6 places it took a host atom's site. Its record has doubts on 2 of 6 places.", "r²SCAN": 1.17, "PBEsol": 1.28, "RPBE": 1.09}, {"member": "Rh", "note": "Its record has doubts on 1 of 6 places.", "r²SCAN": 1.27, "PBEsol": 1.43, "RPBE": 1.24}, {"member": "Pd", "note": "Its record has doubts on 1 of 6 places.", "r²SCAN": 1.39, "PBEsol": 1.4, "RPBE": 1.28}, {"member": "Ag", "note": "In 1 of 6 places it took a host atom's site. Its record has doubts on 1 of 6 places.", "r²SCAN": 1.99, "PBEsol": 1.97, "RPBE": 1.86}, {"member": "In", "note": "In 3 of 6 places it took a host atom's site. Its record has doubts on 3 of 6 places.", "r²SCAN": 2.19, "PBEsol": 2.33, "RPBE": 1.97}, {"member": "Sn", "note": "Its record has doubts on 3 of 6 places.", "PBEsol": 1.66, "RPBE": 1.52}, {"member": "Sb", "note": "In 2 of 6 places it took a host atom's site. Its record has doubts on 1 of 6 places.", "r²SCAN": 1.56, "PBEsol": 1.72, "RPBE": 1.46}, {"member": "La", "note": "In 3 of 6 places it took a host atom's site. Its record has doubts on 2 of 6 places.", "r²SCAN": 3.06, "PBEsol": 3.05, "RPBE": 2.73}, {"member": "Hf", "note": "Its record has doubts on 1 of 6 places.", "r²SCAN": 1.72, "PBEsol": 1.76, "RPBE": 1.54}, {"member": "Ta", "note": "In 1 of 6 places it took a host atom's site. Its record has doubts on 2 of 6 places.", "r²SCAN": 1.86, "PBEsol": 1.78, "RPBE": 1.73}, {"member": "W", "note": "In 1 of 6 places it took a host atom's site.", "r²SCAN": 1.43, "RPBE": 1.31}, {"member": "Re", "note": "In 2 of 6 places it took a host atom's site. Its record has doubts on 1 of 6 places.", "r²SCAN": 1.55, "PBEsol": 1.62, "RPBE": 1.43}, {"member": "Ir", "note": "Its record has doubts on 1 of 6 places.", "r²SCAN": 1.31, "PBEsol": 1.42, "RPBE": 1.22}, {"member": "Pt", "note": "In 1 of 6 places it took a host atom's site. Its record has doubts on 1 of 6 places.", "r²SCAN": 1.16, "PBEsol": 1.13, "RPBE": 1.09}, {"member": "Au", "note": "In 3 of 6 places it took a host atom's site. Its record has doubts on 1 of 6 places.", "r²SCAN": 1.83, "PBEsol": 2.0, "RPBE": 1.71}]}, {"quantity": "the mean energy at that hop's top, against the guest's element, in eV", "methods_and_checks": ["Plane-wave PAW DFT, on paths that a learned potential proposed, in cells of 100 to 120 atoms that learned potentials quenched. The other methods are single points on them, and PBEsol's and RPBE's are scaled to their own volumes. This missed its check. It rests on three loose measurements of Cu's activation energy, with a mark of 25% on average. The last probably includes the energy of solution, and our mean top over the element is 58% under it. We found no value that we could use for amorphous Ta–N, Ta–Si–N, Ti–Si–N, W–N or a carbide. In 32 scored cases in metallic glasses the same barrier was on average 53% off, and too low in all. So these single hops' barriers and rates shouldn't be taken for those of long-range diffusion. No solution energy was checked. Sites differ, so in nitrides and carbides a case's mean solution energy has a standard error of about 0.24 eV (34% of its typical size), and its mean barrier one of 0.23 eV (18%). In other hosts those are 0.16 eV (26%) and 0.18 eV (16%)."]}]}